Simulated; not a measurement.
{"property": "core-level binding energies and their shifts (XPS)", "surface": "bare cubic TaN(100), distorted", "species": "N2 (nitrogen), adsorbed whole. 1 of its N is bonded to 2 Ta of the surface; 1 of its N is bonded to 1 Ta of the surface.", "series": ["Core levels after adsorption of light diatomic gases on bare cubic TaN(100), distorted, changing the molecule"], "slab": "The slab was cut from the bulk crystal, with 3 atomic layers. The lowest is held at the bulk's places. The best arrangements from annealing with the learned potential PET-MAD-S were at most 0.01 eV lower in DFT. Here its cell has 48 Ta and 50 N in all, on 1.54 nm², which makes 0.65 of the added species per nm². Real cubic TaN has vacancies. This perfect, thin slab distorts, which lifts one top N in four and lowers the energy by about 0.17 eV for each top Ta. That pattern is this cell's, not a measured one, and an adsorbate can change it. The clean face is metastable, as a rearranged form of a slab of 64 atoms lies about 0.9 eV lower in r²SCAN+rVV10.", "definition": "A binding energy is the energy that takes one electron out of that atom's core shell, with the other electrons relaxed and the nuclei held, as in the main line of an X-ray photoelectron spectrum (XPS). It counts from the Fermi level. For a shift from a gas, the clean face's work function is added. A shift is this line less the other, so that a positive one is a higher binding energy. Its initial-state part is the change in the depth of the shell's Kohn–Sham level without a hole, and its final-state part is the rest, which is negative where the hole is better screened. Satellites, multiplets and vibrations are left out.", "method": "Plane-wave PAW DFT in VASP 6.6.1, in r²SCAN, RPBE and PBEsol, all on that one structure, with a cutoff of 450 eV, real-space projectors, Gaussian smearing of 0.15 eV, a Γ-centred 3×3 mesh, and the Coulomb kernel cut off across the vacuum. The PAW files are Ta_pv and N_GW. Each energy is the difference of two self-consistent total energies, with and without the hole (ΔSCF). The hole is spherical and has no spin, and the rest of the core is frozen. The runs have no spin. The electron goes to the Fermi level. Our own classical correction, for a charge and its mirror image with the calculated dipole, takes out the repulsion of the hole's periodic images. Charges are Bader's, from critic2, and count the hole's own. They're only a rough guide to a shift, since a hole makes its atom's basin swell, and the border between two atoms of one element moves easily. So a species' gain of Bader electrons overstates what the hole draws from the slab, most of all where its atom is bonded to the surface. A bond here is a distance within about 0.4 Å of the sum of two covalent radii.", "scale": "The calculation gives only differences, so each functional is made to match one measured line of each element, which no shift depends on: N 1s at 405.52 eV in NH3 gas (as given by Jana and Herbert, 2023); Ta 4f7/2 at 21.6 eV from the Fermi level in tantalum (as given by the X-Ray Data Booklet).", "known_errors": "Our lab check was on faces of metals, clean and with atoms or small molecules. r²SCAN missed 19 measured shifts of the substrate's own top atoms by 0.07 eV on average, or 20% of their mean size (RPBE by 0.06 eV and PBEsol by 0.06 eV), and by 0.1 at most, and had the right sign in 15 of the 15 of 0.2 eV or more. It missed 34 binding energies by 0.20 eV on average, or 0.05% (RPBE by 0.26 eV and PBEsol by 0.27 eV), and by 0.7 at most. In a change of those from one species or surface to another it missed by 0.29 eV, or 23% of the changes' mean size. That met our own marks. It had no case like this one, with such a species on this sort of substrate, so these values' errors may be larger. The scale of Ta is set in a metallic crystal, and carries over to other materials less well. On such scales r²SCAN's binding energies of gases were off from measurements by -0.1 to +0.1 eV for Sn, -1.2 to -0.3 eV for Ti, -1.1 to -0.3 eV for Cr, +0.3 to +0.4 eV for Fe and +0.2 to +0.9 eV for Co (at most 0.3%), and no other element was tested. A distance between such a line and another element's has that error too, and shifts between like compounds should be surer. On the molecules by which we chose the PAW files, r²SCAN's shifts differed on average from those of all-electron PySCF, whose whole core relaxes, by 0.04 eV for N (1%; 8 molecules; 0.02 eV in the final-state part alone) and 0.19 eV for Ta (6%; 3 molecules; 0.07 eV in the final-state part alone). In tests on Al, Cu or Ru, a line moved by 0.02 eV on average and 0.07 at most with the holes twice as far apart, at the same coverage (6 holes, in PBEsol); by 0.01 eV on average and 0.02 at most with a finer k-mesh (6 holes, in PBEsol); by 0.04 eV on average and 0.14 at most with a cutoff of 600 eV and exact projectors (6 holes, in r²SCAN). At the top of a tall species the holes' distance moved one by 0.11 eV. No thicker slab of a metal was tested. No shift of a surface species from a free molecule was checked against measurements, and such a one also has the error of the face's vacuum level. The lines are for this coverage, and include the field of the species in the other cells. In three PBEsol tests outside metals, a quarter of the coverage moved a line by 0.14 to 0.37 eV, or 14 to 27% of the species' change to the vacuum level. A line also depends on its structure: bonds 0.02 Å shorter moved one molecule's Hf 4f by 0.22 eV.", "substrate": {"about": "Its own lines are of a hole in a supercell of 128 atoms of the bulk crystal, at the slab's calculated lattice. The scales' crystals have lattices of their own, so even a pure metal's line can differ a little from the one that sets its scale.", "doubt": "Ta's levels in the clean slab's middle lie 0.8 eV higher than the bulk's, from the Fermi level in r²SCAN. So the slab is probably too thin, or too distorted, and its lines and shifts may be off by as much.", "binding_energy_eV": {"Ta 4f7/2": {"r²SCAN": 24.02, "RPBE": 23.92, "PBEsol": 23.89}, "N 1s": {"r²SCAN": 398.42, "RPBE": 398.45, "PBEsol": 398.64}}, "clean_face's_work_function_eV": {"r²SCAN": 3.28, "RPBE": 3.18, "PBEsol": 3.49}, "work_function_with_the_species_in_r²SCAN_eV": 3.6}, "lines": [{"line": "N 1s", "atom": "N1", "which_is": "N in N2, bonded to N, and to 2 Ta of the surface", "atoms_like_it_with_itself": 1, "bond_lengths_ang": {"N": [1.2], "surface Ta": [2.01, 2.29]}, "height_over_the_clean_face's_outermost_heavy_atom_ang": 1.1, "binding_energy_eV": {"r²SCAN": 398.79, "RPBE": 398.74, "PBEsol": 398.94}, "shifts": [{"from": "the substrate's own line", "eV": {"r²SCAN": 0.37, "RPBE": 0.29, "PBEsol": 0.3}, "initial-state_part_in_r²SCAN_eV": 0.69, "final-state_part_in_r²SCAN_eV": -0.32}, {"from": "free N2's N bonded to N", "eV": {"r²SCAN": -7.81, "RPBE": -7.76, "PBEsol": -7.46}, "initial-state_part_in_r²SCAN_eV": -1.08, "final-state_part_in_r²SCAN_eV": -6.73}], "in_r²SCAN": {"bader_charge_without_and_with_the_hole_e": [-0.64, -0.92], "species'_gain_of_bader_electrons_with_the_hole": 1.06, "correction_for_the_hole's_images_already_included_eV": 0.0}}, {"line": "N 1s", "atom": "N2", "which_is": "N in N2, bonded to N, and to Ta of the surface", "atoms_like_it_with_itself": 1, "bond_lengths_ang": {"N": [1.2], "surface Ta": [2.17]}, "height_over_the_clean_face's_outermost_heavy_atom_ang": 1.6, "binding_energy_eV": {"r²SCAN": 397.98, "RPBE": 397.94, "PBEsol": 398.12}, "shifts": [{"from": "the substrate's own line", "eV": {"r²SCAN": -0.45, "RPBE": -0.51, "PBEsol": -0.51}, "initial-state_part_in_r²SCAN_eV": -0.15, "final-state_part_in_r²SCAN_eV": -0.3}, {"from": "free N2's N bonded to N", "eV": {"r²SCAN": -8.63, "RPBE": -8.55, "PBEsol": -8.27}, "initial-state_part_in_r²SCAN_eV": -1.92, "final-state_part_in_r²SCAN_eV": -6.71}], "in_r²SCAN": {"bader_charge_without_and_with_the_hole_e": [-0.29, -0.77], "species'_gain_of_bader_electrons_with_the_hole": 1.07, "correction_for_the_hole's_images_already_included_eV": 0.0}}, {"line": "Ta 4f7/2", "atom": "Ta3", "which_is": "surface Ta bonded to 5 N, and to 2 N of the species", "atoms_like_it_with_itself": 1, "bond_lengths_ang": {"N": [2.21, 2.24, 2.27, 2.33, 2.38], "species N": [2.17, 2.29]}, "height_over_the_clean_face's_outermost_heavy_atom_ang": -0.5, "binding_energy_eV": {"r²SCAN": 24.0, "RPBE": 23.85, "PBEsol": 23.82}, "shifts": [{"from": "the substrate's own line", "eV": {"r²SCAN": -0.03, "RPBE": -0.07, "PBEsol": -0.08}, "initial-state_part_in_r²SCAN_eV": -0.14, "final-state_part_in_r²SCAN_eV": 0.11}], "in_r²SCAN": {"bader_charge_without_and_with_the_hole_e": [1.93, 1.47], "correction_for_the_hole's_images_already_included_eV": 0.0}}, {"line": "Ta 4f7/2", "atom": "Ta4", "which_is": "surface Ta bonded to 5 N, and to N of the species", "atoms_like_it_with_itself": 1, "bond_lengths_ang": {"N": [2.25, 2.28, 2.29, 2.3, 2.33], "species N": [2.01]}, "height_over_the_clean_face's_outermost_heavy_atom_ang": -0.5, "binding_energy_eV": {"r²SCAN": 23.81, "RPBE": 23.68, "PBEsol": 23.64}, "shifts": [{"from": "the substrate's own line", "eV": {"r²SCAN": -0.22, "RPBE": -0.24, "PBEsol": -0.25}, "initial-state_part_in_r²SCAN_eV": -0.41, "final-state_part_in_r²SCAN_eV": 0.19}], "in_r²SCAN": {"bader_charge_without_and_with_the_hole_e": [1.88, 1.44], "correction_for_the_hole's_images_already_included_eV": 0.0}}], "agreement_of_the_functionals": {"shifts_whose_sign_they_agree_on": 5, "shifts_whose_sign_they_disagree_on": 0, "other_shifts_within_0.1_eV_of_zero_in_one_or_more": 1, "their_mean_span": "0.16 eV, or 5% of the shifts' mean size"}, "clean_face's_top_atoms'_binding_energies_in_r²SCAN_eV": ["N bonded to 5 Ta, 0.0 Å deep: 397.65", "Ta bonded to 5 N, 0.7 Å deep: 23.85", "N bonded to 5 Ta, 0.6 Å deep: 397.33"], "structure": {"about": "In Å, with z along the outward normal. The atoms with lines are numbered, and the rest of the species and the slab's nearest atoms follow.", "cell_ang": [[12.409, 0.0, 0.0], [0.0, 12.409, 0.0], [0.0, 0.0, 17.0]], "atoms": ["N1 0.00 0.00 0.00", "N2 -0.06 1.10 0.48", "Ta3 0.06 1.62 -1.63", "Ta4 0.05 -1.14 -1.65", "N -1.70 0.30 -1.83", "N 1.85 0.28 -1.64", "N 1.54 -2.82 -1.53", "N 1.53 3.34 -1.53", "N 0.03 -1.47 -3.93", "N 0.00 1.98 -3.92", "N -1.55 -2.83 -1.70", "N -1.55 3.37 -1.71", "Ta 1.34 0.26 -3.78", "Ta -1.39 0.25 -3.96", "Ta 3.14 1.93 -1.88", "Ta 3.16 -1.39 -1.89", "Ta 1.72 -2.85 -3.85", "Ta 1.70 3.36 -3.83", "Ta -3.22 -1.39 -1.84", "Ta -3.22 1.94 -1.84", "Ta -1.67 -2.81 -3.93", "Ta -1.67 3.36 -3.93", "Ta 0.16 -4.51 -1.81", "Ta 0.16 5.03 -1.81"]}, "run_times": ["the ground state of a slab in VASP, in PBEsol and then RPBE and then r²SCAN (98 atoms): 1,768 s on 16 vCPUs (AMD EPYC).", "a core hole of a slab in VASP, in PBEsol and then RPBE and then r²SCAN, 4 runs (98 atoms): 1,396 to 2,347 s each on 16 vCPUs (AMD EPYC, Intel Xeon)."]}